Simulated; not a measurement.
{"formula": "Ca6Sn2Ge", "space_group": "P-62m", "property": "orbital make-up of the electronic states", "method": {"name": "r²SCAN, with Löwdin's projections of the states", "program": "our DFT code", "known_error": "In our tests on 61 crystals, our DFT code and VASP agreed within 0.05 eV on a centre and 1 point on a share nine times in ten, but another choice of orbitals often changes a share by 10 to 60% of itself, and typically moves a centre by 0.1 eV, or by 0.3 for an early metal's d and 0.7 for a metal's p."}, "notes": ["Our DFT code projects the states on free atoms' orbitals, made orthogonal by Löwdin's method, and our own script averages over energy, so counts and shares are approximate.", "A shell's centre is the mean energy of the middle 80% of its filled states, over all its element's atoms, and its marks are the means around their 10% and 90% points. Its count includes its share of the bonds, so a formally empty shell has one too.", "Energies are from the valence-band top, and states are counted down to −17 eV. A shell may have gaps between its marks, so its centre is a mean and needn't be a level. Weight in a distant band can pull a mark far out, and the centre too.", "The shares of the highest filled and the lowest empty state are means over any states that are degenerate with them. Those within 0.3 eV can differ, since a flatter band nearby can outweigh that state.", "The rest of the states lies in shells that aren't named, such as most elements' outer s, or in no orbital, as between the atoms. Most metals' empty p shells aren't projected on, so their neighbours' counts and shares take in part of that weight.", "The empty d shell of Ca is projected on for the shares, and not for the counts.", "The d shell of Ca is wide enough to take in part of the neighbours' states, so its weight in the filled states can be too high.", "These states are calculated without spin–orbit coupling, which would split Sn 5p, and could mix or swap the make-up of the band edges."], "caution": "The crystal's structure or ground state is in some doubt; see the notes after the results.", "values": {"filled_shells": {"Sn 5s": {"electrons_per_atom": 1.7, "centre_eV": -6.99, "lower_mark_eV": -7.4, "upper_mark_eV": -5.3}, "Sn 5p": {"electrons_per_atom": 4.5, "centre_eV": -1.47, "lower_mark_eV": -2.8, "upper_mark_eV": -0.6}, "Ge 4s": {"electrons_per_atom": 1.7, "centre_eV": -8.16, "lower_mark_eV": -8.4, "upper_mark_eV": -6.8}, "Ge 4p": {"electrons_per_atom": 4.5, "centre_eV": -1.86, "lower_mark_eV": -2.9, "upper_mark_eV": -1.1}}, "shares_within_0.3_eV_of_the_valence_band_top_percent": {"Sn 5p": 67, "Ca 3d": 26, "Ge 4p": 2, "the rest": 4}, "shares_within_0.3_eV_of_the_conduction_band_bottom_percent": {"Ca 3d": 62, "Ge 4p": 3, "Sn 5p": 2, "Ge 4s": 1, "the rest": 33}, "shares_of_the_highest_filled_state_percent": {"Sn 5p": 81, "Ca 3d": 9, "Ge 4p": 5, "the rest": 6}, "shares_of_the_lowest_empty_state_percent": {"Ca 3d": 64, "Ge 4p": 5, "the rest": 31}}, "structure": {"cell": {"a": 8.243, "c": 4.709}, "sites": [["Ca", "3f", 0.2473, 0, 0], ["Ca", "3g", 0.5864, 0, 0.5], ["Sn", "2c", "1/3", "2/3", 0], ["Ge", "1b", 0, 0, 0.5]], "relaxed_in": "r²SCAN", "starting_structure": "a calculated one from the Alexandria database"}, "ground_state": {"method": "r²SCAN", "program": "our DFT code", "energy_above_hull_meV_per_atom": 34, "magnetic_order": "none"}, "notes_on_the_results": {"notes": ["The remaining notes are on the crystal's structure and ground state.", "In r²SCAN, a gap as narrow as this crystal's is often half the real one, or less."]}, "run_times": {"this_property": ["Our DFT code, r²SCAN single point with density of states, 2 runs (9 atoms, 200 k-points, 768-point k-mesh for the density of states): 20 to 25 s each on 16 vCPUs (AMD EPYC).", "Of these, the runs added for the analysis of the shells (methods run: r²SCAN) used 5.3 vCPU-minutes.", "Of these, the runs added for the analysis of the band edges (methods run: r²SCAN) used 6.7 vCPU-minutes.", "A calculation may also rest on runs that weren't added for it."]}}